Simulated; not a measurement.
{"formula": "LaFeO3", "space_group": "R-3c", "property": "magnetocrystalline anisotropy and orbital moments", "method": {"name": "r²SCAN with spin–orbit coupling, in the projected form, by second variation, without the spins' canting", "program": "dft", "known_error": "On insulators with first-row d³ or high-spin d⁵ ions in our tests, it missed the measured anisotropy by up to 0.35 meV per magnetic atom. On eight of those in the DFT code, second variation missed by up to 0.13 meV, which was half of that crystal's measured value, and gave the wrong sign for one with a tiny anisotropy. r²SCAN has no unique form for spins that can tilt. On 60 random magnets with small cells, in the DFT code but with older PAW data and coarser k-meshes, the spin–orbit part in its multicollinear form, which we trust less, differed from the projected form's by a median of 21%, and had the other sign for 6."}, "notes": ["In the calculated order, spins are opposed in all of the Fe–Fe pairs at 3.93 Å and in none at 5.53 Å. The real crystal's pattern can be another.", "Spin–orbit coupling is added to the collinear state by second variation. In r²SCAN the spin moments within atomic spheres are Fe ±3.80 μB. This calculation leaves out the U, so its moments and gap differ from the ground state's. Without spin–orbit coupling, and on a rough k-mesh, the gap is about 1.8 eV.", "The anisotropy is for 0 K, and includes the dipolar energy. We haven't tested the orbital moments against measurements.", "The remaining notes are on the crystal's structure and ground state.", "A real form can lie above another if it is made at high pressure or temperature. DFT can also misrank two forms, as r²SCAN puts rutile above anatase, and hcp Co above bcc.", "In our tests on oxides, the gap in r²SCAN with a U missed measured ones by 0.5 eV on average, and was about as often too wide as too narrow.", "r²SCAN+U can choose the wrong magnetic order, or give one to a crystal that really has none."], "caution": "Some of these results are doubtful; see the notes after them.", "structure": {"cell": {"a": 5.596, "c": 13.454}, "sites": [["La", "6a", 0, 0, 0.25], ["Fe", "6b", 0, 0, 0], ["O", "18e", 0.4301, 0, 0.25]], "relaxed_in": "r²SCAN+U (U = 2.5 eV on Fe)", "starting_structure": "a measured one from the Crystallography Open Database"}, "values": {"anisotropy_constant_MJ_per_m3": -0.18, "anisotropy_energy_meV_per_magnetic_atom": -0.069, "easy_plane_at_right_angles_to": "c", "direction_is_clear_of_the_known_error": false, "orbital_moments_μB": {"spins along c": {"Fe": 0.017}, "spins along a": {"Fe": 0.018}}}, "ground_state": {"method": "r²SCAN+U", "program": "dft", "energy_above_hull_meV_per_atom": 6, "magnetic_order": "antiferromagnetic"}, "notes_on_the_results": {"notes": ["The spins come out lying in the plane at right angles to c. Along c they cost 0.069 meV per magnetic atom more, so K = −0.181 MJ/m³. In our tests on insulators semilocal functionals have missed by as much as this K, so which direction is easiest is in some doubt.", "In meV per magnetic atom, the energy along a less that along c is made of −0.070 from spin–orbit coupling in second variation and +0.002 from the dipolar fields between the atoms (without a sample's shape). Half the change in each element's spin–orbit energy is La −0.038, Fe −0.035, O +0.003. That splits what two elements cause together equally between them, and would add up to the first part if second order were exact.", "Orbital moments are means over a site's atoms, projected on orthogonalised (Löwdin) atomic orbitals, in second variation, and positive where parallel to the atom's spin.", "The dipolar part is summed over the spin density of the run without spin–orbit coupling. It leaves out each atom's field on itself, taking an atom to be all the points that lie nearest to it. With touching spheres as the atoms, it would be +0.004 meV per magnetic atom, in place of +0.002.", "In its projected form, r²SCAN sees the spin density only along the direction that is being tested, so a tilt of the spins away from that direction has no exchange field. Symmetry lets the spins cant when they lie along some of these directions. The projected form leaves out the energy of that canting, which can exceed the whole anisotropy, and reverse its sign. Second variation in the multicollinear form, which includes canting but can also give an ion a false anisotropy, above all one of spin ½, would make the whole energy along a less that along c −0.097 meV per magnetic atom, in place of −0.069.", "The finest k-mesh has 512 points, with a smearing of 0.05 eV. The directions are compared by their free energies at that smearing. The PAW data and the cutoff, of 594 eV, are the defaults of the DFT code.", "The remaining notes are on the crystal's structure and ground state.", "The crystal lies 6 meV per atom above another structure of this formula, a measured one (COD 1561805) in space group Pnma."]}, "run_times": {"this_property": ["r²SCAN single point (10 atoms, 4×4×4 k-mesh, spin-polarised): 9 s on 4 vCPUs (Intel Xeon).", "NumPy and SciPy, dipolar sum over the spin density: 6 s on 4 vCPUs (Intel Xeon).", "r²SCAN single point with force-theorem magnetic anisotropy, continued from the converged state, 2 runs (10 atoms, 4×4×4 k-mesh, 8×8×8 k-mesh for the non-self-consistent bands, spin-polarised): 72 s to 1.7 min each on 4 vCPUs (Intel Xeon).", "Together these used 12 vCPU-minutes."]}}